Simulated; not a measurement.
{"formula": "Mn2Pd8P", "space_group": "Immm", "property": "Bader charges", "method": {"name": "r²SCAN, with Bader's analysis of the density", "program": "our DFT code", "known_error": "In our tests on over 100 crystals, our DFT code's and VASP's mean charges of an element differed by 0.01 e in the median, and by about 0.3 e at most, in perchlorates, where our DFT code's match a calculation with all the electrons."}, "notes": ["Sites are numbered by element in the order of the structure's list, and are given only where an element's atoms differ by 0.05 e or more.", "A Bader charge is not an oxidation state: in a salt it's usually smaller, and in an alloy it also counts how the atoms share the space.", "Our own script averages the atoms' charges, and gives any maximum of the density on a bond between two like atoms of a non-metal or metalloid to those atoms.", "Electrons between the atoms, as in an electride, count as an atom's unless the density has a maximum there.", "The remaining notes are on the crystal's structure and ground state.", "r²SCAN can give a metal moments that are too large, or that the real one lacks, and can choose the wrong order."], "values": {"mean_charges_e": {"Mn": 0.95, "Pd": -0.26, "P": 0.18}, "charges_of_unlike_sites_e": {"Pd1": -0.14, "Pd2": -0.33, "Pd3": -0.28}, "mean_basin_volumes_Å3": {"Mn": 11.0, "Pd": 16.4, "P": 11.9}}, "structure": {"cell": {"a": 4.453, "b": 5.59, "c": 13.281}, "sites": [["Mn", "4i", 0, 0, 0.1881], ["Pd", "4g", 0, 0.2493, 0], ["Pd", "4j", 0.5, 0, 0.3118], ["Pd", "8l", 0, 0.2574, 0.3679], ["P", "2c", 0.5, 0.5, 0]], "relaxed_in": "r²SCAN", "starting_structure": "a calculated one from the Alexandria database"}, "ground_state": {"method": "r²SCAN", "program": "our DFT code", "energy_above_hull_meV_per_atom": 60, "magnetic_order": "antiferromagnetic"}, "run_times": {"this_property": ["Our DFT code, r²SCAN single point with Bader charges (22 atoms, 270 k-points, spin-polarised): 1.8 min on 16 vCPUs (Intel Xeon)."]}}